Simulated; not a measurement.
{"formula": "Sc2NbNi9", "space_group": "P4/mmm", "property": "magnetic moments under pressure", "method": {"name": "r²SCAN, from cells of slightly less and more volume with the shape and atoms relaxed, at 0 K", "program": "dft", "known_error": "In our tests of r²SCAN on three strongly magnetic metals, the net moment's fall with pressure was within 12% of the measured one in two of them, but three times too small in YFe₂, and in 29 crystals whose d ln m/d ln V was 1 or more, another meta-GGA found no magnetic order in half, and typically differed by a factor of two in the rest."}, "caution": "The crystal's structure or ground state is in some doubt; see the notes after the results.", "values": {"log_moment_slope_with_log_volume": null, "hydrostatic_bulk_modulus_GPa": 181}, "structure": {"cell": {"a": 3.653, "c": 11.003}, "sites": [["Sc", "2g", 0, 0, 0.3352], ["Nb", "1a", 0, 0, 0], ["Ni", "1c", 0.5, 0.5, 0], ["Ni", "2e", 0, 0.5, 0.5], ["Ni", "2h", 0.5, 0.5, 0.3296], ["Ni", "4i", 0, 0.5, 0.1606]], "relaxed_in": "r²SCAN", "starting_structure": "a calculated one from the Alexandria database"}, "ground_state": {"method": "r²SCAN", "program": "dft", "energy_above_hull_meV_per_atom": 5, "magnetic_order": "ferromagnetic", "kind_of_order_is_decided_in_this_method": false}, "notes_on_the_results": {"notes": ["With 2% less and more volume (steps of 0.02 in ln V), and the shape and atoms relaxed, in the same magnetic order, the pressure changes by +3.78 and −3.45 GPa, which is a bulk modulus of 181 GPa. Each 1% of volume changes a by 0.33% and c by 0.34%.", "The moments are too weak for a slope, at 0.045 μB per atom. From the squeezed cell to the stretched one, the integral of the spin density's size is 0.041, 0.045 and 0.048 μB per atom.", "The remaining notes are on the crystal's structure and ground state.", "The magnetic order is undecided, since no order with opposed spins was tried. DFT often gives a metal weak moments that the real one lacks, so this one's may not be real."]}, "run_times": {"this_property": ["r²SCAN relaxation in a fixed cell, 5 runs (12 atoms, 588 k-points, spin-polarised): from 26 s (3 steps) to 37 s (4 steps) on 16 vCPUs, summing to 2.5 min."]}}